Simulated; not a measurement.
{"formula": "CsMgCoH6", "space_group": "P312", "property": "spin–orbit splittings at the band edges", "method": {"name": "r²SCAN with spin–orbit coupling", "program": "dft", "known_error": "In our tests on 11 semiconductors with no atom heavier than tellurium, r²SCAN's split-off energies were typically 5% under the measured ones (in Carrier and Wei, arXiv:cond-mat/0403409), while its gaps are usually too narrow, and its spin splittings have had only one test against measurement (Sakano et al., arXiv:1205.3005)."}, "notes": ["The bands, and so the gap, were made self-consistent with spin–orbit coupling, with no atom moved.", "Coordinates of k are in the reciprocal axes of the conventional cell.", "The remaining notes are on the crystal's structure and ground state.", "The gap in r²SCAN is typically 20 to 30% too narrow, by our tests."], "values": {"r²SCAN_gap_without_the_coupling_eV": 2.59, "r²SCAN_gap_with_the_coupling_eV": 2.54, "valence_top_at": "near k = (0.67, −0.33, 0.17)", "conduction_bottom_at": "near k = (0.5, −0.01, 0.49)", "valence_spin_splitting_meV": 97, "conduction_spin_splitting_meV": 3, "conduction_spin_splitting_coefficient_α_eV_Å": 0.1}, "structure": {"cell": {"a": 4.643, "c": 6.378}, "sites": [["Cs", "1a", 0, 0, 0], ["Mg", "1d", "1/3", "2/3", 0.5], ["Co", "1f", "2/3", "1/3", 0.5], ["H", "6l", 0.405, 0.0722, 0.6466]], "relaxed_in": "r²SCAN", "starting_structure": "a calculated one from the Alexandria database"}, "ground_state": {"method": "r²SCAN", "program": "dft", "energy_above_hull_meV_per_atom": 0, "magnetic_order": "none"}, "notes_on_the_results": {"notes": ["Without the coupling, neither edge is a threefold level that lies clear of the other bands, so no split-off energy is given.", "Spins at the valence edge: the band's two branches lie 97 meV apart, with their spins along [0 0 1]. The edge is a valley away from the k-points at which time reversal makes them meet, so it has no linear coefficient. Of such points the band comes nearest to the edge at M, 68 meV lower, near which its branches part by 2αk, with α of 0.17 eV Å roughly along [0 1 0] and next to nothing across it.", "Spins at the conduction edge: the band's two branches lie 3.3 meV apart. The edge lies 0.019 Å⁻¹ from L, where time reversal makes them meet, and under 1 meV lower than the band there. Near L they part by 2αk, with a linear coefficient α of 0.10 eV Å across [2 1 0] and next to nothing along it. The spins circle round the point at right angles to k, in Rashba's pattern. Their component along any one axis makes up at most 55% of their squared length, with each direction of k weighted by its splitting squared. Rashba's pattern makes up 99% of the spins' squared length, with the same weights."]}, "run_times": {"this_property": ["r²SCAN+SOC single point with band energies (9 atoms, 81 k-points, with a search for the band edges over many further k-points): 6 s on 16 vCPUs (AMD EPYC)."]}}